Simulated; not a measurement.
{"material": "amorphous B₀.₉Ga₀.₁O₁.₅ on 4H-SiC", "family": "amorphous insulators on GaN and silicon carbide", "design": {"channel": "4H-SiC", "host": "B", "guest": "Ga", "share": 0.1, "nitrogen": 0}, "what": "one cell of amorphous B₀.₉Ga₀.₁O₁.₅", "formula": "Ga5B47O78", "method": "Quenched from the melt with the learned potential PET-MAD, which also gave the vibrations, and relaxed with its cell in r²SCAN (our DFT code). The gap with vibrations is from one snapshot, so its difference from the gap at rest is noisy. A gap is at Γ. It passes over one filled level for every 20 anions, and up to as many empty ones that are spread over fewer than ten atoms. The optical permittivity is from r²SCAN in VASP.", "check_against_measurements": {"summary": "Barriers for holes were compared with 18 photoemission values from three groups, mostly of simple oxides on GaN. A change of insulator within one group's values was 0.63 eV off, against 1.03 eV for predicting no change, but among the metal oxides alone it was hardly better than predicting no change. Barriers for electrons failed the same check (1.6 eV off, no better than no change), and oxynitrides, the interface's own dipole and the other properties are unchecked.", "properties": {"barrier for holes": {"bar": "missed, with an error in a change of 0.63 eV, where 0.5 was allowed and predicting no change gives 1.03", "least_change_taken_as_resolved": "0.65 eV"}}, "failed": {"barrier for electrons": "an error in a change of 1.63 eV, against a bar of 0.50 and 1.60 for predicting no change"}}, "known_limit": "Against 12 measured cases on GaN and SiC, ten of this method's conduction edges were within about 0.8 eV, as often high as low. MgO's was about 3 eV too low, and that of an oxide of Al and Ti 1.5 eV too high. So a change in the barrier for electrons between insulators was no better than predicting none.", "caveats": ["By our own rule, a cell is partly crystallised if its cations' strongest Bragg peak is over half a perfect crystal's. Glassy ones have 0.15 to 0.4 of it, and some lie between.", "The hybrid's gaps of these glasses can miss those of real films by about 2 eV either way. Silica's is 9.9 eV against a measured 8.9 (Afanas'ev and Stesmans, 2000), and MgO's barriers on GaN are 2.3 eV for holes and 0.1 for electrons, against a measured 1.2 and 2.8 (Supardan and colleagues, 2019)."], "quench_ps": 14.1, "partly_crystallised": false, "density_g_cm3": 1.724, "optical_permittivity_zz": 1.946, "gap_ev": {"r2scan": 6.088, "hse06": 6.185, "dielectric_dependent_pbe0": 9.78, "dielectric_dependent_pbe0_with_vibrations": 9.38}, "cations": {"B": {"anions_around": 3.0, "median_bond_angstrom": 1.37}, "Ga": {"anions_around": 4.0, "median_bond_angstrom": 1.823}}, "largest_force_left_ev_angstrom": 0.037, "structure_from_learned_potential": {"lattice_angstrom": [[12.606, 0.0, 0.0], [0.0, 12.606, 0.0], [0.0, 0.0, 12.606]], "sites_fractional": [["O", 0.6364, 0.4357, 0.0424], ["O", 0.9726, 0.0781, 0.9107], ["B", 0.5648, 0.0044, 0.4701], ["O", 0.0399, 0.8396, 0.7866], ["O", 0.7107, 0.4235, 0.2219], ["B", 0.5884, 0.7153, 0.0654], ["O", 0.554, 0.9115, 0.4109], ["O", 0.3321, 0.6919, 0.5005], ["O", 0.2487, 0.8091, 0.6225], ["B", 0.3358, 0.7539, 0.5899], ["O", 0.5342, 0.8303, 0.2417], ["B", 0.2558, 0.7775, 0.8622], ["O", 0.2599, 0.2436, 0.6933], ["B", 0.2004, 0.5415, 0.4134], ["O", 0.844, 0.5692, 0.096], ["B", 0.0394, 0.4608, 0.9163], ["O", 0.0626, 0.3602, 0.925], ["B", 0.2284, 0.0695, 0.4651], ["B", 0.2878, 0.7095, 0.4015], ["O", 0.6418, 0.2246, 0.131], ["B", 0.221, 0.1907, 0.6092], ["B", 0.6413, 0.4696, 0.7542], ["B", 0.7658, 0.9323, 0.839], ["B", 0.8236, 0.436, 0.6954], ["O", 0.5271, 0.6699, 0.3428], ["O", 0.608, 0.9973, 0.5659], ["B", 0.0374, 0.4924, 0.5084], ["O", 0.0053, 0.6544, 0.0441], ["O", 0.7241, 0.4831, 0.6883], ["B", 0.0763, 0.1758, 0.4901], ["B", 0.048, 0.689, 0.1409], ["O", 0.1191, 0.2157, 0.5812], ["O", 0.0323, 0.5687, 0.5851], ["O", 0.8135, 0.2997, 0.0656], ["O", 0.4179, 0.1575, 0.7481], ["O", 0.6546, 0.7456, 0.8305], ["O", 0.8075, 0.0289, 0.8339], ["O", 0.9872, 0.3974, 0.5165], ["B", 0.3755, 0.4909, 0.4819], ["B", 0.0213, 0.381, 0.2617], ["B", 0.5299, 0.5642, 0.3684], ["Ga", 0.9131, 0.5676, 0.2426], ["O", 0.4902, 0.01, 0.2627], ["Ga", 0.5859, 0.3543, 0.1641], ["O", 0.4873, 0.4138, 0.933], ["B", 0.2455, 0.8891, 0.4089], ["B", 0.6562, 0.8071, 0.7408], ["O", 0.71, 0.9051, 0.7453], ["O", 0.6185, 0.503, 0.3603], ["O", 0.104, 0.5338, 0.8671], ["O", 0.8153, 0.1348, 0.1054], ["O", 0.8796, 0.196, 0.8003], ["O", 0.3308, 0.7255, 0.0895], ["O", 0.2125, 0.6058, 0.005], ["B", 0.9325, 0.5772, 0.0279], ["B", 0.1545, 0.82, 0.5657], ["O", 0.4255, 0.7584, 0.6495], ["O", 0.0613, 0.7896, 0.6076], ["O", 0.0944, 0.519, 0.4181], ["O", 0.4376, 0.5181, 0.3992], ["O", 0.1974, 0.6894, 0.8359], ["O", 0.5275, 0.2423, 0.875], ["B", 0.511, 0.1578, 0.8056], ["O", 0.6611, 0.4559, 0.8614], ["B", 0.4974, 0.5146, 0.6308], ["B", 0.346, 0.2384, 0.7563], ["B", 0.8938, 0.2107, 0.0866], ["O", 0.8309, 0.3304, 0.6859], ["B", 0.523, 0.7136, 0.6324], ["Ga", 0.6636, 0.0575, 0.6792], ["O", 0.2116, 0.2929, 0.1057], ["B", 0.4901, 0.1007, 0.3237], ["O", 0.1506, 0.7256, 0.1386], ["O", 0.94, 0.4991, 0.955], ["O", 0.2775, 0.1181, 0.5492], ["O", 0.295, 0.2882, 0.2738], ["O", 0.5391, 0.4666, 0.7186], ["O", 0.3542, 0.7687, 0.9067], ["O", 0.5851, 0.6696, 0.1644], ["O", 0.7966, 0.5594, 0.3245], ["B", 0.5925, 0.4345, 0.9419], ["O", 0.1276, 0.0968, 0.4356], ["B", 0.524, 0.9164, 0.3069], ["B", 0.7113, 0.4996, 0.3039], ["B", 0.7407, 0.2145, 0.1022], ["B", 0.9695, 0.581, 0.6732], ["O", 0.9693, 0.6761, 0.7266], ["O", 0.1486, 0.1488, 0.9267], ["O", 0.5023, 0.7487, 0.0107], ["O", 0.9856, 0.2183, 0.4507], ["O", 0.4524, 0.3631, 0.2031], ["B", 0.0274, 0.766, 0.7083], ["B", 0.0792, 0.0853, 0.8803], ["O", 0.2682, 0.4786, 0.4694], ["B", 0.456, 0.325, 0.8779], ["O", 0.2177, 0.8763, 0.8444], ["O", 0.9089, 0.4997, 0.7089], ["B", 0.8194, 0.2261, 0.7134], ["O", 0.2982, 0.8094, 0.3576], ["O", 0.536, 0.6118, 0.5995], ["O", 0.9944, 0.4576, 0.1906], ["B", 0.4004, 0.2805, 0.2515], ["B", 0.5489, 0.7241, 0.2521], ["O", 0.766, 0.8656, 0.923], ["B", 0.9723, 0.3243, 0.4366], ["O", 0.1556, 0.8622, 0.4668], ["O", 0.116, 0.3299, 0.2685], ["B", 0.2298, 0.6858, 0.0772], ["O", 0.6099, 0.7761, 0.6511], ["O", 0.3613, 0.3203, 0.8274], ["Ga", 0.7796, 0.4413, 0.086], ["O", 0.9446, 0.3605, 0.3383], ["B", 0.1208, 0.91, 0.8082], ["O", 0.9944, 0.2163, 0.0951], ["Ga", 0.1096, 0.2577, 0.0122], ["O", 0.993, 0.6847, 0.2323], ["B", 0.7009, 0.7781, 0.9238], ["O", 0.4172, 0.4654, 0.5794], ["O", 0.685, 0.7258, 0.0166], ["B", 0.1709, 0.6084, 0.9042], ["B", 0.8884, 0.1002, 0.8487], ["O", 0.7591, 0.1603, 0.6549], ["O", 0.5848, 0.0827, 0.795], ["O", 0.2811, 0.9907, 0.4099], ["B", 0.3945, 0.7462, 0.0041], ["O", 0.5311, 0.0986, 0.4246], ["O", 0.1074, 0.0162, 0.7991], ["O", 0.4573, 0.1941, 0.2825], ["O", 0.2335, 0.6289, 0.3555], ["B", 0.2066, 0.3056, 0.2108]]}, "structure_after_r2scan": {"lattice_angstrom": [[12.315, -0.267, -0.369], [-0.267, 11.903, 0.383], [-0.369, 0.383, 13.855]], "sites_fractional": [["O", 0.5937, 0.4119, 0.0466], ["O", 0.9767, 0.1671, 0.8668], ["B", 0.5729, 0.9743, 0.4776], ["O", 0.0132, 0.81, 0.7857], ["O", 0.6965, 0.4349, 0.1995], ["B", 0.5852, 0.7571, 0.0711], ["O", 0.5657, 0.8968, 0.4067], ["O", 0.3818, 0.6884, 0.5329], ["O", 0.2983, 0.7847, 0.6532], ["B", 0.3868, 0.7381, 0.6199], ["O", 0.5185, 0.8534, 0.2435], ["B", 0.2459, 0.7987, 0.8629], ["O", 0.2418, 0.259, 0.6536], ["B", 0.2374, 0.5188, 0.4459], ["O", 0.8432, 0.5473, 0.054], ["B", 0.0709, 0.4334, 0.9319], ["O", 0.1219, 0.3417, 0.9595], ["B", 0.2145, 0.085, 0.4469], ["B", 0.3233, 0.709, 0.4464], ["O", 0.621, 0.207, 0.17], ["B", 0.2046, 0.2109, 0.5716], ["B", 0.6599, 0.4562, 0.7962], ["B", 0.7644, 0.9778, 0.8511], ["B", 0.7987, 0.442, 0.6815], ["O", 0.5073, 0.6692, 0.3189], ["O", 0.6143, 0.9427, 0.5666], ["B", 0.0444, 0.4809, 0.4982], ["O", 0.0064, 0.642, 0.0041], ["O", 0.7588, 0.484, 0.7622], ["B", 0.0572, 0.1884, 0.4554], ["B", 0.0406, 0.706, 0.0828], ["O", 0.1007, 0.2342, 0.5381], ["O", 0.0477, 0.5543, 0.5714], ["O", 0.7798, 0.2817, 0.0789], ["O", 0.4008, 0.1579, 0.7015], ["O", 0.6888, 0.7563, 0.8687], ["O", 0.7994, 0.0843, 0.839], ["O", 0.9577, 0.4105, 0.4763], ["B", 0.4244, 0.4697, 0.4998], ["B", 0.0195, 0.4044, 0.2467], ["B", 0.5408, 0.5675, 0.3574], ["Ga", 0.906, 0.5958, 0.1892], ["O", 0.4792, 0.03, 0.2959], ["Ga", 0.5648, 0.3452, 0.1753], ["O", 0.4657, 0.3749, 0.9169], ["B", 0.2649, 0.8966, 0.4417], ["B", 0.6953, 0.8062, 0.7777], ["O", 0.7294, 0.9206, 0.7666], ["O", 0.6295, 0.5167, 0.3295], ["O", 0.1183, 0.5171, 0.8721], ["O", 0.7965, 0.1181, 0.1497], ["O", 0.8575, 0.2453, 0.7466], ["O", 0.3362, 0.7446, 0.0729], ["O", 0.2237, 0.6058, 0.998], ["B", 0.9406, 0.5468, 0.0028], ["B", 0.2011, 0.812, 0.6048], ["O", 0.4806, 0.7381, 0.6773], ["O", 0.106, 0.7874, 0.6446], ["O", 0.1318, 0.4801, 0.4418], ["O", 0.484, 0.5121, 0.4274], ["O", 0.2002, 0.6953, 0.8409], ["O", 0.5101, 0.2152, 0.838], ["B", 0.4913, 0.1421, 0.7635], ["O", 0.6547, 0.4374, 0.8957], ["B", 0.5425, 0.4918, 0.6471], ["B", 0.3321, 0.243, 0.7122], ["B", 0.8678, 0.197, 0.1052], ["O", 0.7446, 0.3503, 0.6411], ["B", 0.579, 0.694, 0.6638], ["Ga", 0.6493, 0.0338, 0.662], ["O", 0.2, 0.2361, 0.1449], ["B", 0.4879, 0.1086, 0.365], ["O", 0.1472, 0.7457, 0.0879], ["O", 0.9645, 0.4532, 0.9606], ["O", 0.2639, 0.1399, 0.5228], ["O", 0.2813, 0.2787, 0.2967], ["O", 0.566, 0.4463, 0.7397], ["O", 0.3474, 0.8105, 0.9076], ["O", 0.5684, 0.7009, 0.1588], ["O", 0.7927, 0.5955, 0.2635], ["B", 0.566, 0.4059, 0.9492], ["O", 0.1103, 0.1063, 0.4139], ["B", 0.5192, 0.9253, 0.3167], ["B", 0.7086, 0.521, 0.265], ["B", 0.7176, 0.1963, 0.1379], ["B", 0.9716, 0.5638, 0.639], ["O", 0.978, 0.647, 0.7023], ["O", 0.112, 0.0921, 0.9777], ["O", 0.5061, 0.7978, 0.007], ["O", 0.9638, 0.2279, 0.4118], ["O", 0.4347, 0.3574, 0.2175], ["B", 0.038, 0.745, 0.7127], ["B", 0.0408, 0.0794, 0.9032], ["O", 0.314, 0.4502, 0.488], ["B", 0.4418, 0.3017, 0.8448], ["O", 0.1866, 0.8924, 0.843], ["O", 0.8874, 0.4866, 0.64], ["B", 0.7771, 0.2445, 0.6718], ["O", 0.3223, 0.8163, 0.4039], ["O", 0.5871, 0.5955, 0.6201], ["O", 0.0112, 0.4936, 0.182], ["B", 0.3898, 0.2806, 0.2837], ["B", 0.5317, 0.741, 0.2414], ["O", 0.7543, 0.9236, 0.9397], ["B", 0.9511, 0.3414, 0.4005], ["O", 0.1981, 0.8694, 0.5168], ["O", 0.105, 0.3368, 0.2585], ["B", 0.2338, 0.6973, 0.0537], ["O", 0.6711, 0.7483, 0.699], ["O", 0.3509, 0.3147, 0.7861], ["Ga", 0.7458, 0.4322, 0.0707], ["O", 0.9339, 0.3883, 0.3085], ["B", 0.075, 0.8941, 0.8279], ["O", 0.9684, 0.2106, 0.0924], ["Ga", 0.1053, 0.2203, 0.0424], ["O", 0.9738, 0.7257, 0.1526], ["B", 0.71, 0.8161, 0.9503], ["O", 0.4704, 0.4353, 0.5892], ["O", 0.6888, 0.7688, 0.0398], ["B", 0.1802, 0.6042, 0.9043], ["B", 0.8801, 0.1636, 0.8161], ["O", 0.7374, 0.1511, 0.6311], ["O", 0.5598, 0.06, 0.7544], ["O", 0.2705, 0.0046, 0.4056], ["B", 0.3952, 0.7835, 0.9968], ["O", 0.5355, 0.0812, 0.4552], ["O", 0.0196, 0.9811, 0.8553], ["O", 0.4566, 0.2153, 0.3444], ["O", 0.2621, 0.6251, 0.4062], ["B", 0.194, 0.2852, 0.228]]}, "run_times": ["r²SCAN and HSE06 on the channel's crystal in our DFT code (8 atoms): 8 s on 16 vCPUs (Intel Xeon).", "melt, quench and vibrations of the glass with PET-MAD, 6 runs (130 atoms): 2,469 to 3,295 s each on 4 vCPUs (AMD EPYC).", "r²SCAN relaxation of the glass in our DFT code, 6 runs (130 atoms): 175 to 1,091 s each on 16 vCPUs (AMD EPYC, Intel Xeon).", "levels of the glass in our DFT code, once with HSE06 and twice with dielectric-dependent PBE0, 6 runs (130 atoms): 273 to 951 s each on 16 vCPUs (AMD EPYC, Intel Xeon).", "melt and quench of the insulator on the channel with PET-MAD, 10 runs (305 atoms): 729 to 2,109 s each on 16 vCPUs (AMD EPYC, Intel Xeon).", "r²SCAN relaxation of the stack in our DFT code, 10 runs (401 atoms): 238 to 690 s each on 16 vCPUs (Intel Xeon)."]}